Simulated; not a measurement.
{"material": "amorphous Hf₈₁Al₁₉ oxide", "family": "optical oxide films and glasses", "design": {"base": "Hf", "second": "Al", "second_percent": 19, "third": null, "third_percent": 0, "fourth": null, "fourth_percent": 0}, "nominal_atomic_percent": {"Al": 6.54, "Hf": 27.88, "O": 65.58}, "method": "One cell of this glass, which learned potentials quenched from the melt and DFT then relaxed. One cell's values scatter about the glass's. Springs kept the hot anions from pairing. So fast a quench leaves more disorder than a real glass has, and the composition may really crystallise or unmix. VASP then calculated the cells in r²SCAN+rVV10 at one k-point, without spin. A cell counts as relaxed if no force is over 0.15 eV/Å. A learned potential proposes how the ions follow a strain or a field, and directions in which it slides are pinned. That can leave one cell's modulus a fifth too high. The moduli are Voigt's averages, an upper bound. Neighbours are counted within 1.32 times the cation's usual distance to its three nearest anions, and their means are over the cations. The mean bond length averages each kind of bond's median. The formation energy is from the elements' crystals and molecules, whose runs had their own cutoff and k-meshes, with no correction. The electrons' responses are plain r²SCAN's. The spectrum is of independent electrons on a finer mesh, with the empty bands raised by HSE06's shift. Tauc's line is fitted where α is 30,000 to 200,000 per cm, and no gap is given where it ends well below the cells' lowest transitions. The index is at 633 nm, from ε∞ in a finite field, with that spectrum's dispersion.", "check_against_measurements": {"summary": "Against measurements on dense films and bulk glasses of oxides and oxynitrides, this method's mean error, and its root-mean-square error in a change, were: density 1% low and 5% (45 cases); Young's modulus 18% low and 21% (29 cases); index 1% high and 3% (34 cases); dielectric constant κ 3% low and 37% (76 cases); Tauc gap 13% low and 23% (31 cases, and 1 with no value). Over amorphous materials of all sorts, they were 1% high and 2% for 50 bond lengths, and 1% high and 13% for 53 coordination numbers. No formation energy or thermal conductivity was compared.", "properties": {"density": {"bar": "met", "least_change_taken_as_resolved": "12%"}, "Young's modulus": {"bar": "missed, with an error in a change of 21% (23% among films), against a bar of 11% and 64% for predicting no change", "least_change_taken_as_resolved": "26%"}, "refractive index": {"bar": "missed, with an error in a change of 4.1% among films, against a bar of 3.5% and 19% for predicting no change", "least_change_taken_as_resolved": "7%"}, "dielectric constant κ": {"bar": "missed, with an error in a change of 37% (45% among films), against a bar of 15% and 90% for predicting no change", "least_change_taken_as_resolved": "57%"}, "Tauc gap": {"bar": "missed, with an error in a change of 23%, against a bar of 9% and 39% for predicting no change", "least_change_taken_as_resolved": "26%"}, "mean bond length": {"bar": "missed, with an error in a change of 2.7% among films, against a bar of 2% and 22% for predicting no change", "least_change_taken_as_resolved": "4%"}, "mean coordination number": {"bar": "missed, with an error in a change of 13% (15% among films), against a bar of 10% and 69% for predicting no change", "least_change_taken_as_resolved": "17%"}}}, "atoms_in_the_cell": {"Al": 6, "Hf": 28, "O": 65}, "density_g_per_cm3": 8.902, "youngs_modulus_gpa": 170.778, "mean_coordination": 6.235, "mean_bond_length_angstrom": 2.072, "formation_energy_ev_per_atom": -3.662, "static_dielectric_constant": 18.908, "refractive_index": 2.067, "tauc_gap_ev": 5.409, "bulk_modulus_gpa": 168.29, "shear_modulus_gpa": 64.16, "electronic_dielectric_constant": 4.154, "hse06_gap_between_levels_at_gamma_ev": 5.367, "failures": [], "structure_from_the_learned_potential": {"cubic_cell_side_angstrom": 10.529, "positions_angstrom": {"Al": [[4.438, 0.288, 1.022], [7.36, 9.15, 0.442], [4.916, 6.21, 5.827], [1.862, 1.493, 2.91], [7.905, 9.532, 7.086], [2.042, 1.07, 5.957]], "Hf": [[6.062, 3.64, 6.115], [4.518, 0.909, 4.009], [6.592, 8.526, 3.883], [3.351, 3.603, 8.046], [0.873, 4.122, 6.073], [8.765, 4.172, 7.553], [2.327, 4.567, 2.591], [0.851, 9.011, 7.825], [4.579, 9.035, 6.451], [5.865, 1.101, 8.981], [9.185, 7.317, 2.347], [4.668, 3.193, 0.779], [3.538, 8.599, 9.376], [0.009, 9.583, 4.387], [1.422, 5.602, 9.502], [5.552, 6.042, 9.237], [1.704, 6.997, 4.754], [3.505, 8.436, 2.68], [9.566, 1.188, 8.136], [8.769, 6.655, 5.501], [7.381, 1.4, 1.742], [9.302, 3.694, 3.001], [0.816, 2.68, 0.504], [6.101, 5.412, 2.745], [7.665, 1.064, 5.038], [8.955, 7.112, 9.125], [10.511, 9.937, 0.412], [8.052, 4.19, 0.119]], "O": [[4.977, 7.577, 8.12], [4.883, 5.053, 7.228], [0.13, 1.224, 9.775], [1.957, 4.949, 4.59], [8.473, 2.813, 9.011], [2.723, 2.77, 1.392], [8.547, 10.51, 0.769], [4.846, 10.064, 8.347], [0.408, 8.237, 5.933], [9.6, 7.883, 0.382], [9.264, 2.789, 1.033], [3.515, 7.222, 5.62], [4.439, 4.329, 9.648], [9.024, 5.357, 1.68], [2.361, 2.715, 6.51], [2.078, 5.121, 7.516], [5.903, 2.133, 4.818], [1.826, 3.468, 9.386], [7.418, 5.361, 8.824], [1.908, 8.842, 3.97], [1.258, 4.941, 0.901], [7.441, 8.308, 1.99], [9.101, 0.056, 6.149], [0.905, 0.856, 1.538], [2.459, 6.684, 2.794], [6.582, 2.572, 0.08], [3.269, 0.117, 2.45], [6.152, 10.48, 0.396], [7.214, 3.617, 2.439], [7.129, 7.843, 9.805], [6.05, 7.542, 5.644], [4.302, 4.57, 2.224], [10.29, 6.65, 3.987], [6.763, 0.074, 3.36], [4.077, 9.027, 0.783], [8.613, 8.599, 4.471], [3.624, 0.293, 5.821], [0.938, 0.407, 7.182], [1.67, 9.318, 9.834], [0.741, 3.13, 2.739], [5.153, 2.49, 7.638], [3.153, 6.677, 9.828], [6.3, 5.356, 0.639], [7.786, 2.574, 6.454], [6.55, 9.972, 5.961], [4.159, 1.443, 10.193], [7.512, 5.12, 6.207], [7.639, 6.403, 3.731], [8.388, 7.83, 7.214], [5.197, 7.262, 2.84], [3.097, 2.267, 3.948], [7.591, 0.297, 8.29], [5.33, 4.925, 4.659], [4.663, 9.301, 4.179], [9.747, 4.044, 4.851], [10.322, 2.874, 7.233], [9.678, 9.563, 8.824], [10.054, 5.618, 6.771], [0.463, 7.187, 8.693], [9.716, 5.131, 9.5], [5.257, 1.627, 2.079], [2.785, 8.806, 7.481], [10.321, 9.107, 2.446], [1.021, 0.816, 4.455], [8.695, 1.706, 3.433]]}}, "structure_relaxed_by_dft": {"cubic_cell_side_angstrom": 10.497, "positions_angstrom": {"Al": [[4.405, 0.299, 1.014], [7.329, 9.123, 0.431], [4.914, 6.195, 5.83], [1.859, 1.505, 2.89], [7.888, 9.485, 7.048], [2.028, 1.052, 5.951]], "Hf": [[6.037, 3.625, 6.1], [4.496, 0.929, 3.995], [6.578, 8.508, 3.868], [3.344, 3.558, 8.032], [0.874, 4.106, 6.078], [8.736, 4.159, 7.541], [2.322, 4.544, 2.609], [0.845, 8.965, 7.805], [4.577, 9.009, 6.423], [5.871, 1.11, 8.971], [9.164, 7.303, 2.336], [4.655, 3.192, 0.793], [3.544, 8.598, 9.329], [0.01, 9.566, 4.38], [1.434, 5.582, 9.481], [5.491, 6.021, 9.206], [1.699, 6.976, 4.746], [3.491, 8.414, 2.676], [9.531, 1.173, 8.11], [8.756, 6.608, 5.472], [7.369, 1.396, 1.738], [9.262, 3.701, 2.997], [0.797, 2.674, 0.499], [6.08, 5.404, 2.737], [7.648, 1.07, 5.022], [8.918, 7.08, 9.091], [10.481, 9.902, 0.414], [8.012, 4.176, 0.113]], "O": [[4.974, 7.562, 8.05], [4.857, 5.034, 7.218], [0.127, 1.212, 9.744], [1.953, 4.934, 4.595], [8.426, 2.779, 8.98], [2.707, 2.757, 1.395], [8.516, 10.481, 0.749], [4.835, 10.036, 8.334], [0.4, 8.199, 5.914], [9.562, 7.864, 0.375], [9.22, 2.778, 1.032], [3.52, 7.209, 5.59], [4.416, 4.293, 9.622], [8.967, 5.343, 1.66], [2.354, 2.693, 6.49], [2.082, 5.096, 7.504], [5.893, 2.137, 4.787], [1.813, 3.449, 9.362], [7.387, 5.337, 8.81], [1.901, 8.826, 3.965], [1.257, 4.929, 0.903], [7.42, 8.284, 1.975], [9.084, 0.039, 6.109], [0.892, 0.86, 1.536], [2.448, 6.662, 2.79], [6.558, 2.557, 0.075], [3.242, 0.13, 2.445], [6.125, 10.451, 0.397], [7.175, 3.596, 2.434], [7.094, 7.817, 9.766], [6.05, 7.516, 5.611], [4.286, 4.562, 2.233], [10.273, 6.612, 3.955], [6.76, 0.079, 3.349], [4.058, 9.009, 0.78], [8.604, 8.553, 4.438], [3.614, 0.301, 5.806], [0.924, 0.396, 7.166], [1.666, 9.277, 9.807], [0.722, 3.126, 2.738], [5.147, 2.476, 7.616], [3.214, 6.645, 9.774], [6.25, 5.317, 0.635], [7.759, 2.558, 6.443], [6.537, 9.937, 5.923], [4.136, 1.451, 10.151], [7.482, 5.111, 6.207], [7.626, 6.376, 3.712], [8.376, 7.792, 7.181], [5.185, 7.248, 2.824], [3.093, 2.307, 3.917], [7.563, 0.276, 8.245], [5.32, 4.917, 4.653], [4.65, 9.29, 4.152], [9.688, 4.071, 4.855], [10.283, 2.851, 7.21], [9.637, 9.517, 8.797], [10.036, 5.599, 6.772], [0.466, 7.154, 8.685], [9.692, 5.095, 9.462], [5.238, 1.616, 2.07], [2.775, 8.782, 7.448], [10.294, 9.093, 2.432], [1.025, 0.833, 4.446], [8.683, 1.716, 3.43]]}}, "run_times": ["melt and quench on the learned potential PET-MAD-S 1.6, 6 runs (96 to 104 atoms): 3,238 to 9,272 s each on 4 vCPUs (AMD EPYC, Intel Xeon).", "r²SCAN+rVV10 relaxation in VASP, 6 runs (96 to 104 atoms): 256 to 427 s each on 16 vCPUs (AMD EPYC, Intel Xeon).", "r²SCAN response to a field in VASP, 4 runs (96 to 104 atoms): 739 to 1,444 s each on 16 vCPUs (AMD EPYC, Intel Xeon).", "r²SCAN+rVV10 force constants in VASP, 4 runs (96 to 104 atoms): 453 to 1,129 s each on 16 vCPUs (AMD EPYC, Intel Xeon).", "r²SCAN+rVV10 elastic constants in VASP, 6 runs (96 to 104 atoms): 698 to 1,282 s each on 16 vCPUs (AMD EPYC, Intel Xeon).", "HSE06 levels in VASP, 4 runs (96 to 104 atoms): 159 to 341 s each on 16 vCPUs (AMD EPYC, Intel Xeon).", "r²SCAN optical spectrum in VASP, 4 runs (96 to 104 atoms): 460 to 995 s each on 16 vCPUs (AMD EPYC, Intel Xeon)."]}